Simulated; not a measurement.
{"material": "TiH₂ on diamond(001)", "family": "contacts to diamond", "design": {"semiconductor": "diamond", "face": "(001)", "contact": "TiH2", "termination": null}, "name": "TiH₂ on diamond(001)", "semiconductor": "diamond", "semiconductor_face": "(001)", "contact": "TiH2", "contact_structure": "relaxed from COD 2310984", "contact_space_group": "I4/mmm", "spin": "none, so any magnetic order is left out", "terminating_element": null, "segregated_element": null, "method": "Periodic cells of alternating semiconductor and contact, each with two interfaces and its own orientation of the contact, which takes the strain. The learned potential PET-MAD chose each cell's endings and arrangement. Our DFT code then relaxed all but the semiconductor's middle in r²SCAN (PAW, 480 eV). A barrier joins r²SCAN's Fermi level to the bulk's HSE06 band edges through the electrostatic potential in that middle, with spin–orbit coupling in the valence edge. It and the interface energy are means of the cell's two interfaces. The interface energy is against the bulk semiconductor and the strained contact, whose strain energy is the learned potential's, at the chemical potentials given, which are in the middle of any range that is left free, and against the pure element for any added atoms. That with no reservoir has each cell at the potentials that favour it least, of those that the two crystals allow. A relaxation has settled once its forces are under 0.12 eV/Å and the next step promises under 0.03 eV, or once they are under 0.35 eV/Å and two steps have gained under 0.03 eV.", "check_against_measurements": {"summary": "This method failed its comparison with measurements on such contacts. Against published hole barriers of 38 contacts on bare or terminated diamond, it was 0.62 eV off (root mean square), and 0.31 eV too high on average. The difference between two contacts or terminations was 0.66 eV off, which ties with the 0.67 eV of predicting none. Compounds and interface energies are unchecked. That comparison came before terminated faces were made to keep their order, and a rerun of most of those cases was no better. The calculated gap is 5.30 eV, against a measured 5.47 (as quoted by Baumann and Nemanich, Journal of Applied Physics 83, 2072, 1998). So these values are this method's, and aren't known to be a real contact's.", "properties": {}}, "notes": ["every interface is clean and at 0 K; the search lets the outer 3 to 4 Å of each crystal mix, which for a reactive metal can take up most or all of the contact, as that may be only 11 Å thick", "the search is short and can miss the lowest arrangement, and the barriers have no image lowering or band bending", "the k-mesh is shifted to leave out the zone's centre, so states at a band's very edge aren't sampled; a negative barrier means that the Fermi level lies in the band, and its size is rough", "VASP supplied the band edges' small steps from the k-mesh to the true extrema, and the spin–orbit shift"], "caution": "Some of these results are doubtful; see the notes after them.", "electron_barrier_eV": 3.61, "hole_barrier_eV": 1.68, "hse06_band_gap_eV": 5.3, "interface_energy_J_per_m2": 3.05, "interface_energy_with_no_reservoir_J_per_m2": 3.87, "values_are": "means over the cells", "cells_without_a_result": 0, "barrier_standard_error_eV": 0.1, "barrier_standard_error_is": "from the 0.14 eV by which such a contact's cells usually scatter", "chemical_potentials_against_the_elements_eV": {"C": 0.0, "Ti": -0.82, "H": -0.41}, "cells": [{"contact_face": "(101)", "contact_strains_percent": [-4.2, -5.4], "area_angstrom2": 38.0, "formula": "C132H50Ti30", "electron_barrier_eV": 3.53, "hole_barrier_eV": 1.77, "interface_energy_J_per_m2": 3.02, "k_mesh": [6, 4, 1], "largest_force_eV_per_angstrom": 0.303, "relaxation_settled": true, "thickest_mixed_layer_angstrom": 0.0, "contact_atoms": 80, "contact_atoms_over_3.6_angstrom_from_the_semiconductors": 60, "structure_from_the_learned_potential": {"lattice_angstrom": [[-5.035, 0.0, 0.0], [-2.518, -7.553, 0.0], [2.417, 2.515, 35.094]], "species": ["Ti", "Ti", "Ti", "Ti", "Ti", "H", "H", "H", "H", "H", "H", "H", "H", "H", "H", "Ti", "Ti", "Ti", "Ti", "Ti", "C", "C", "C", "C", "C", "C", "C", "C", "C", "C", "C", "C", "C", "C", "C", "C", "C", "C", "C", "C", "C", "C", "C", "C", "C", "C", "C", "C", "C", "C", "C", "C", "C", "C", "C", "C", "C", "C", "C", "C", "C", "C", "C", "C", "C", "C", "C", "C", "C", "C", "C", "C", "C", "C", "C", "C", "C", "C", "C", "C", "C", "C", "C", "C", "C", "C", "C", "C", "C", "C", "C", "C", "C", "C", "C", "C", "C", "C", "C", "C", "C", "C", "C", "C", "C", "C", "C", "C", "C", "C", "C", "C", "C", "C", "C", "C", "C", "C", "C", "C", "C", "C", "C", "C", "C", "C", "C", "C", "C", "C", "C", "C", "C", "C", "C", "C", "C", "C", "C", "C", "C", "C", "C", "C", "C", "C", "C", "C", "C", "C", "C", "C", "Ti", "Ti", "Ti", "Ti", "Ti", "H", "H", "H", "H", "H", "H", "H", "H", "H", "H", "Ti", "Ti", "Ti", "Ti", "Ti", "H", "H", "H", "H", "H", "H", "H", "H", "H", "H", "Ti", "Ti", "Ti", "Ti", "Ti", "H", "H", "H", "H", "H", "H", "H", "H", "H", "H", "Ti", "Ti", "Ti", "Ti", "Ti", "H", "H", "H", "H", "H", "H", "H", "H", "H", "H"], "cartesian_positions_angstrom": [[-5.543, -5.819, -14.001], [-3.026, -4.262, -13.998], [-5.507, -2.777, -13.966], [-2.988, -7.305, -13.969], [-3.01, -1.264, -13.919], [-6.35, -4.29, -13.32], [-3.832, -5.795, -13.324], [-1.283, -1.266, -13.279], [-3.813, -2.78, -13.188], [-6.33, -7.302, -13.191], [-3.073, -4.289, -12.121], [-5.591, -5.797, -12.125], [-3.09, -1.267, -12.068], [-2.913, -7.305, -12.068], [-5.433, -2.781, -12.064], [-6.372, -4.234, -11.446], [-3.855, -5.855, -11.453], [-1.297, -1.265, -11.381], [-3.77, -2.822, -11.071], [-6.288, -7.259, -11.071], [-4.982, -1.268, -9.863], [-2.578, -1.266, -9.838], [-5.02, -4.245, -9.712], [-2.502, -5.832, -9.714], [-2.522, -4.209, -9.679], [-5.041, -5.868, -9.679], [-1.259, -1.266, -9.007], [-3.788, -1.263, -8.964], [-6.292, -3.877, -8.88], [-3.774, -6.206, -8.885], [-3.774, -3.877, -8.874], [-6.294, -6.206, -8.875], [-1.253, -2.546, -8.075], [-3.767, -7.535, -8.08], [-6.298, -7.526, -8.034], [-3.795, -2.554, -8.034], [-3.778, -5.05, -7.892], [-6.294, -5.034, -7.888], [-5.032, -7.548, -7.16], [-2.516, -7.542, -7.151], [-5.044, -2.525, -7.145], [-2.523, -2.529, -7.163], [-5.035, -5.038, -7.043], [-2.521, -5.036, -7.044], [-5.042, -1.255, -6.256], [-2.516, -1.263, -6.264], [-5.039, -3.765, -6.203], [-2.514, -3.764, -6.202], [-2.521, -6.306, -6.204], [-5.036, -6.312, -6.21], [-1.263, -1.257, -5.354], [-3.775, -1.258, -5.36], [-6.296, -6.307, -5.325], [-1.258, -3.764, -5.319], [-3.779, -3.759, -5.322], [-3.779, -6.303, -5.323], [-3.777, -2.508, -4.448], [-3.778, -0.005, -4.451], [-1.258, -2.511, -4.449], [-3.776, -5.033, -4.442], [-6.294, -5.036, -4.442], [-1.258, -0.003, -4.447], [-5.036, -5.036, -3.561], [-5.036, -2.518, -3.561], [-2.518, -5.036, -3.561], [-2.518, -2.518, -3.561], [-2.518, 0.0, -3.561], [0.0, 0.0, -3.561], [-5.036, -3.777, -2.67], [-5.036, -1.259, -2.67], [-2.518, -3.777, -2.67], [-2.518, -1.259, -2.67], [-5.036, -6.294, -2.67], [-2.518, -6.294, -2.67], [-3.777, -6.294, -1.78], [-3.777, -3.777, -1.78], [-6.294, -6.294, -1.78], [-6.294, -3.777, -1.78], [-1.259, -1.259, -1.78], [-3.777, -1.259, -1.78], [-3.777, -5.036, -0.89], [-3.777, -2.518, -0.89], [-6.294, -5.036, -0.89], [-1.259, -2.518, -0.89], [-1.259, 0.0, -0.89], [-3.777, 0.0, -0.89], [-2.518, -7.553, 0.0], [-2.518, -5.036, 0.0], [-5.036, -7.553, 0.0], [-5.036, -5.036, 0.0], [-5.036, -2.518, 0.0], [-2.518, -2.518, 0.0], [-2.518, -6.294, 0.89], [-2.518, -3.777, 0.89], [-5.036, -6.294, 0.89], [-5.036, -3.777, 0.89], [-5.036, -1.259, 0.89], [-2.518, -1.259, 0.89], [-3.777, -1.259, 1.78], [-6.294, -6.294, 1.78], [-1.259, -1.259, 1.78], [-3.777, -6.294, 1.78], [-3.777, -3.777, 1.78], [-1.259, -3.777, 1.78], [-6.294, -7.553, 2.67], [-6.294, -5.036, 2.67], [-3.777, -7.553, 2.67], [-3.777, -5.036, 2.67], [-3.777, -2.518, 2.67], [-1.259, -2.518, 2.67], [-2.518, -2.518, 3.561], [-5.036, -7.553, 3.561], [-5.036, -2.518, 3.561], [-2.518, -7.553, 3.561], [-2.518, -5.036, 3.561], [-5.036, -5.036, 3.561], [-2.526, -1.247, 4.441], [-2.518, -3.788, 4.447], [-5.041, -1.246, 4.441], [-5.036, -3.788, 4.437], [-5.04, -6.296, 4.47], [-2.522, -6.295, 4.469], [-1.268, -1.25, 5.328], [-6.29, -3.786, 5.321], [-3.781, -1.247, 5.323], [-3.781, -3.795, 5.323], [-6.297, -6.303, 5.37], [-3.783, -6.302, 5.378], [-1.263, -2.522, 6.158], [-3.781, -2.519, 6.154], [-1.271, -0.013, 6.275], [-3.776, -0.013, 6.275], [-3.782, -5.031, 6.263], [-6.295, -5.032, 6.259], [-2.52, -2.526, 6.998], [-5.041, -2.529, 6.998], [-5.041, -0.028, 7.152], [-2.519, -5.001, 7.138], [-2.524, -0.024, 7.199], [-5.042, -5.012, 7.184], [-5.048, -1.354, 7.978], [-2.529, -1.361, 7.99], [-2.523, -3.695, 7.987], [-5.041, -3.686, 7.998], [-2.515, -6.287, 8.073], [-5.036, -6.291, 8.118], [-1.258, -1.692, 8.789], [-3.77, -3.348, 8.794], [-3.806, -1.725, 8.826], [-1.285, -3.315, 8.828], [-3.722, -6.295, 8.952], [-6.352, -6.298, 8.975], [-5.044, -0.295, 10.19], [-2.527, -4.744, 10.193], [-5.001, -6.296, 10.496], [-2.444, -1.714, 10.56], [-4.964, -3.328, 10.563], [-3.382, -0.26, 11.177], [-5.901, -4.781, 11.181], [-3.208, -6.298, 11.185], [-3.23, -3.278, 11.237], [-0.711, -1.765, 11.237], [-5.004, -0.258, 12.295], [-2.487, -4.782, 12.299], [-5.016, -6.297, 12.395], [-2.466, -1.767, 12.434], [-4.986, -3.273, 12.437], [-3.292, -6.296, 13.034], [-3.312, -0.256, 13.078], [-5.831, -4.783, 13.08], [-3.277, -3.297, 13.113], [-0.758, -1.74, 13.113], [-1.566, -3.265, 13.849], [-4.084, -1.776, 13.849], [-1.594, -0.237, 13.834], [-6.636, -6.299, 13.817], [-4.111, -4.806, 13.834], [-5.779, -4.788, 15.011], [-3.26, -3.282, 15.032], [-0.742, -1.764, 15.032], [-3.261, -0.259, 15.01], [-3.269, -6.3, 14.997], [-6.594, -6.299, 15.749], [-4.073, -4.794, 15.759], [-1.549, -3.279, 15.767], [-4.067, -1.765, 15.767], [-1.555, -0.251, 15.76], [-2.361, -4.793, 16.514], [-4.874, -3.281, 16.515], [-2.357, -1.768, 16.515], [-4.879, -0.256, 16.516], [-4.886, -6.301, 16.518], [-6.548, -6.302, 17.688], [-4.037, -4.793, 17.692], [-1.524, -3.282, 17.692], [-4.042, -1.768, 17.693], [-1.519, -0.257, 17.693], [-4.845, -0.252, 18.449], [-4.841, -6.301, 18.458], [-2.328, -4.796, 18.447], [-4.852, -3.28, 18.441], [-2.333, -1.767, 18.441], [-3.13, -6.302, 19.211], [-5.655, -4.791, 19.196], [-3.139, -3.286, 19.175], [-5.657, -1.767, 19.177], [-3.137, -0.261, 19.198], [-4.807, -0.242, 20.376], [-4.799, -6.304, 20.391], [-2.289, -4.811, 20.373], [-4.835, -3.27, 20.36], [-2.316, -1.782, 20.36]]}, "structure_relaxed_in_r2scan": {"lattice_angstrom": [[-5.035, 0.0, 0.0], [-2.518, -7.553, 0.0], [2.426, 2.515, 35.243]], "species": ["Ti", "Ti", "Ti", "Ti", "Ti", "H", "H", "H", "H", "H", "H", "H", "H", "H", "H", "Ti", "Ti", "Ti", "Ti", "Ti", "C", "C", "C", "C", "C", "C", "C", "C", "C", "C", "C", "C", "C", "C", "C", "C", "C", "C", "C", "C", "C", "C", "C", "C", "C", "C", "C", "C", "C", "C", "C", "C", "C", "C", "C", "C", "C", "C", "C", "C", "C", "C", "C", "C", "C", "C", "C", "C", "C", "C", "C", "C", "C", "C", "C", "C", "C", "C", "C", "C", "C", "C", "C", "C", "C", "C", "C", "C", "C", "C", "C", "C", "C", "C", "C", "C", "C", "C", "C", "C", "C", "C", "C", "C", "C", "C", "C", "C", "C", "C", "C", "C", "C", "C", "C", "C", "C", "C", "C", "C", "C", "C", "C", "C", "C", "C", "C", "C", "C", "C", "C", "C", "C", "C", "C", "C", "C", "C", "C", "C", "C", "C", "C", "C", "C", "C", "C", "C", "C", "C", "C", "C", "Ti", "Ti", "Ti", "Ti", "Ti", "H", "H", "H", "H", "H", "H", "H", "H", "H", "H", "Ti", "Ti", "Ti", "Ti", "Ti", "H", "H", "H", "H", "H", "H", "H", "H", "H", "H", "Ti", "Ti", "Ti", "Ti", "Ti", "H", "H", "H", "H", "H", "H", "H", "H", "H", "H", "Ti", "Ti", "Ti", "Ti", "Ti", "H", "H", "H", "H", "H", "H", "H", "H", "H", "H"], "cartesian_positions_angstrom": [[-5.599, -5.81, -14.055], [-3.085, -4.255, -14.053], [-5.56, -2.771, -14.046], [-3.041, -7.297, -14.044], [-3.074, -1.257, -14.011], [-6.413, -4.266, -13.334], [-3.895, -5.801, -13.332], [-1.343, -1.257, -13.314], [-3.878, -2.765, -13.236], [-6.395, -7.302, -13.236], [-3.134, -4.304, -12.149], [-5.659, -5.767, -12.146], [-3.148, -1.258, -12.138], [-3.016, -7.293, -12.113], [-5.531, -2.769, -12.117], [-6.445, -4.205, -11.449], [-3.934, -5.852, -11.445], [-1.361, -1.259, -11.388], [-3.832, -2.799, -11.199], [-6.35, -7.275, -11.197], [-4.981, -1.256, -9.894], [-2.577, -1.26, -9.848], [-5.017, -4.232, -9.738], [-2.499, -5.838, -9.738], [-2.531, -4.18, -9.681], [-5.046, -5.892, -9.679], [-1.26, -1.254, -9.028], [-3.787, -1.26, -8.97], [-6.295, -3.868, -8.888], [-3.775, -6.203, -8.887], [-3.783, -3.871, -8.87], [-6.298, -6.197, -8.87], [-1.248, -2.537, -8.095], [-3.766, -7.529, -8.088], [-6.301, -7.525, -8.053], [-3.774, -2.545, -8.05], [-3.776, -5.039, -7.893], [-6.295, -5.03, -7.893], [-5.034, -7.545, -7.165], [-2.517, -7.549, -7.155], [-5.033, -2.527, -7.163], [-2.51, -2.522, -7.163], [-5.036, -5.039, -7.046], [-2.518, -5.029, -7.044], [-5.032, -1.264, -6.267], [-2.511, -1.256, -6.264], [-5.035, -3.764, -6.211], [-2.515, -3.757, -6.212], [-2.515, -6.305, -6.214], [-5.029, -6.311, -6.212], [-1.251, -1.261, -5.363], [-3.776, -1.257, -5.361], [-6.292, -6.307, -5.331], [-1.259, -3.758, -5.331], [-3.774, -3.763, -5.328], [-3.772, -6.314, -5.329], [-3.776, -2.511, -4.453], [-3.776, -0.002, -4.452], [-1.258, -2.511, -4.448], [-3.777, -5.04, -4.45], [-6.294, -5.031, -4.452], [-1.258, -0.011, -4.448], [-5.036, -5.036, -3.561], [-5.036, -2.518, -3.561], [-2.518, -5.036, -3.561], [-2.518, -2.518, -3.561], [-2.518, 0.0, -3.561], [0.0, 0.0, -3.561], [-5.036, -3.777, -2.67], [-5.036, -1.259, -2.67], [-2.518, -3.777, -2.67], [-2.518, -1.259, -2.67], [-5.036, -6.294, -2.67], [-2.518, -6.294, -2.67], [-3.777, -6.294, -1.78], [-3.777, -3.777, -1.78], [-6.294, -6.294, -1.78], [-6.294, -3.777, -1.78], [-1.259, -1.259, -1.78], [-3.777, -1.259, -1.78], [-3.777, -5.036, -0.89], [-3.777, -2.518, -0.89], [-6.294, -5.036, -0.89], [-1.259, -2.518, -0.89], [-1.259, 0.0, -0.89], [-3.777, 0.0, -0.89], [-2.518, -7.553, 0.0], [-2.518, -5.036, 0.0], [-5.036, -7.553, 0.0], [-5.036, -5.036, 0.0], [-5.036, -2.518, 0.0], [-2.518, -2.518, 0.0], [-2.518, -6.294, 0.89], [-2.518, -3.777, 0.89], [-5.036, -6.294, 0.89], [-5.036, -3.777, 0.89], [-5.036, -1.259, 0.89], [-2.518, -1.259, 0.89], [-3.777, -1.259, 1.78], [-6.294, -6.294, 1.78], [-1.259, -1.259, 1.78], [-3.777, -6.294, 1.78], [-3.777, -3.777, 1.78], [-1.259, -3.777, 1.78], [-6.294, -7.553, 2.67], [-6.294, -5.036, 2.67], [-3.777, -7.553, 2.67], [-3.777, -5.036, 2.67], [-3.777, -2.518, 2.67], [-1.259, -2.518, 2.67], [-2.518, -2.518, 3.561], [-5.036, -7.553, 3.561], [-5.036, -2.518, 3.561], [-2.518, -7.553, 3.561], [-2.518, -5.036, 3.561], [-5.036, -5.036, 3.561], [-2.513, -1.247, 4.44], [-2.52, -3.788, 4.441], [-5.03, -1.245, 4.443], [-5.037, -3.789, 4.439], [-5.037, -6.294, 4.47], [-2.516, -6.295, 4.474], [-1.258, -1.245, 5.325], [-6.294, -3.791, 5.322], [-3.769, -1.247, 5.324], [-3.782, -3.789, 5.322], [-6.29, -6.289, 5.375], [-3.782, -6.294, 5.377], [-1.261, -2.518, 6.157], [-3.78, -2.519, 6.16], [-1.257, -0.008, 6.274], [-3.774, -0.005, 6.265], [-3.777, -5.024, 6.272], [-6.294, -5.026, 6.271], [-2.519, -2.51, 7.004], [-5.039, -2.524, 7.005], [-5.027, -0.024, 7.16], [-2.514, -5.01, 7.163], [-2.524, -0.022, 7.195], [-5.043, -5.018, 7.199], [-5.031, -1.354, 7.977], [-2.519, -1.346, 7.996], [-2.515, -3.679, 7.979], [-5.039, -3.688, 7.994], [-2.504, -6.294, 8.082], [-5.035, -6.298, 8.135], [-1.248, -1.663, 8.784], [-3.768, -3.378, 8.787], [-3.794, -1.718, 8.843], [-1.277, -3.324, 8.846], [-3.717, -6.295, 8.955], [-6.347, -6.298, 9.004], [-4.978, -0.281, 10.305], [-2.462, -4.756, 10.306], [-4.932, -6.296, 10.496], [-2.36, -1.703, 10.551], [-4.885, -3.35, 10.556], [-3.276, -0.262, 11.219], [-5.798, -4.786, 11.223], [-3.145, -6.297, 11.244], [-3.16, -3.251, 11.255], [-0.635, -1.788, 11.252], [-4.934, -0.253, 12.342], [-2.416, -4.79, 12.342], [-4.95, -6.298, 12.421], [-2.398, -1.754, 12.437], [-4.916, -3.289, 12.44], [-3.22, -6.298, 13.117], [-3.253, -0.258, 13.15], [-5.769, -4.784, 13.152], [-3.208, -3.301, 13.158], [-0.695, -1.745, 13.161], [-1.515, -3.265, 13.906], [-4.033, -1.78, 13.901], [-1.532, -0.245, 13.888], [-6.568, -6.298, 13.888], [-4.048, -4.799, 13.89], [-5.747, -4.785, 15.09], [-3.231, -3.278, 15.094], [-0.715, -1.762, 15.095], [-3.231, -0.256, 15.088], [-3.235, -6.297, 15.083], [-6.566, -6.297, 15.828], [-4.043, -4.79, 15.832], [-1.529, -3.278, 15.835], [-4.048, -1.764, 15.834], [-1.527, -0.25, 15.831], [-2.34, -4.789, 16.578], [-4.858, -3.278, 16.574], [-2.342, -1.764, 16.573], [-4.859, -0.253, 16.575], [-4.863, -6.297, 16.576], [-6.559, -6.296, 17.771], [-4.045, -4.787, 17.772], [-1.527, -3.276, 17.774], [-4.046, -1.762, 17.773], [-1.528, -0.251, 17.77], [-4.861, -0.25, 18.516], [-4.856, -6.297, 18.52], [-2.342, -4.79, 18.517], [-4.856, -3.276, 18.514], [-2.34, -1.762, 18.513], [-3.151, -6.297, 19.265], [-5.673, -4.785, 19.26], [-3.154, -3.278, 19.252], [-5.673, -1.762, 19.253], [-3.156, -0.255, 19.257], [-4.856, -0.241, 20.458], [-4.853, -6.295, 20.459], [-2.336, -4.796, 20.46], [-4.87, -3.261, 20.446], [-2.353, -1.775, 20.442]]}}, {"contact_face": "(101)", "contact_strains_percent": [5.1, -4.2], "area_angstrom2": 25.4, "formula": "C80H30Ti18", "electron_barrier_eV": 3.69, "hole_barrier_eV": 1.6, "interface_energy_J_per_m2": 3.07, "k_mesh": [6, 6, 1], "largest_force_eV_per_angstrom": 0.254, "relaxation_settled": true, "thickest_mixed_layer_angstrom": 0.0, "contact_atoms": 48, "contact_atoms_over_3.6_angstrom_from_the_semiconductors": 36, "structure_from_the_learned_potential": {"lattice_angstrom": [[-5.035, 0.0, 0.0], [-2.518, -5.035, 0.0], [-0.52, -0.436, 32.511]], "species": ["H", "H", "H", "Ti", "Ti", "Ti", "H", "H", "H", "H", "H", "H", "Ti", "Ti", "Ti", "C", "C", "C", "C", "C", "C", "C", "C", "C", "C", "C", "C", "C", "C", "C", "C", "C", "C", "C", "C", "C", "C", "C", "C", "C", "C", "C", "C", "C", "C", "C", "C", "C", "C", "C", "C", "C", "C", "C", "C", "C", "C", "C", "C", "C", "C", "C", "C", "C", "C", "C", "C", "C", "C", "C", "C", "C", "C", "C", "C", "C", "C", "C", "C", "C", "C", "C", "C", "C", "C", "C", "C", "C", "C", "C", "C", "C", "C", "C", "C", "Ti", "Ti", "Ti", "H", "H", "H", "H", "H", "H", "Ti", "Ti", "Ti", "H", "H", "H", "H", "H", "H", "Ti", "Ti", "Ti", "H", "H", "H", "H", "H", "H", "Ti", "Ti", "Ti", "H", "H", "H"], "cartesian_positions_angstrom": [[-3.797, -3.781, -12.633], [-1.285, -2.103, -12.634], [-3.803, -0.423, -12.634], [-2.033, -0.422, -11.993], [-4.551, -2.102, -11.993], [-2.034, -3.78, -11.97], [-2.78, -2.097, -11.383], [-0.262, -0.43, -11.379], [-5.292, -3.781, -11.364], [-4.507, -2.068, -10.12], [-1.99, -0.452, -10.121], [-2.04, -3.778, -10.101], [-2.709, -2.08, -9.48], [-5.227, -0.439, -9.475], [-5.231, -3.776, -9.453], [-6.263, -2.466, -8.057], [-3.737, -0.055, -8.053], [-3.799, -2.978, -7.902], [-3.796, -4.563, -7.9], [-7.524, -5.001, -7.16], [-2.491, -2.548, -7.158], [-5.062, -2.56, -7.135], [-5.052, -4.988, -7.131], [-5.049, -1.257, -6.266], [-2.526, -1.256, -6.267], [-2.456, -3.774, -6.203], [-5.087, -3.772, -6.173], [-3.785, -1.25, -5.37], [-1.271, -1.267, -5.365], [-3.774, -3.774, -5.344], [-6.292, -3.78, -5.297], [-3.776, -2.511, -4.462], [-3.775, -5.037, -4.463], [-1.263, -2.514, -4.44], [-3.777, -0.009, -4.437], [-2.518, -5.036, -3.561], [-5.036, -5.036, -3.561], [-5.036, -2.518, -3.561], [-2.518, -2.518, -3.561], [-2.518, -3.777, -2.67], [-5.036, -3.777, -2.67], [-5.036, -1.259, -2.67], [-2.518, -1.259, -2.67], [-3.777, -1.259, -1.78], [-1.259, -1.259, -1.78], [-3.777, -3.777, -1.78], [-6.294, -3.777, -1.78], [-6.294, -5.036, -0.89], [-3.777, -5.036, -0.89], [-3.777, -2.518, -0.89], [-1.259, -2.518, -0.89], [-2.518, -2.518, 0.0], [-5.036, -2.518, 0.0], [-2.518, -5.036, 0.0], [-2.518, 0.0, 0.0], [-2.518, -1.259, 0.89], [-5.036, -1.259, 0.89], [-2.518, -3.777, 0.89], [-5.036, -3.777, 0.89], [-6.294, -3.777, 1.78], [-3.777, -3.777, 1.78], [-3.777, -1.259, 1.78], [-1.259, -1.259, 1.78], [-1.259, -2.518, 2.67], [-3.777, -2.518, 2.67], [-3.777, 0.0, 2.67], [-1.259, 0.0, 2.67], [-5.036, -5.036, 3.561], [-2.518, -5.036, 3.561], [-2.518, -2.518, 3.561], [-5.036, -2.518, 3.561], [-5.034, -3.782, 4.451], [-2.516, -1.253, 4.45], [-5.03, -1.252, 4.449], [-2.513, -3.782, 4.449], [-1.254, -1.254, 5.329], [-6.291, -3.781, 5.335], [-3.775, -1.265, 5.35], [-3.774, -3.788, 5.346], [-6.293, -2.515, 6.192], [-3.774, -2.528, 6.233], [-1.257, -0.009, 6.258], [-6.289, -5.035, 6.251], [-2.463, -2.53, 7.067], [-5.089, -2.526, 7.09], [-2.516, -0.009, 7.157], [-5.029, -0.007, 7.151], [-2.498, -1.31, 8.021], [-2.496, -3.747, 8.021], [-5.066, -3.75, 8.044], [-5.069, -1.298, 8.042], [-3.755, -3.315, 8.785], [-3.76, -1.734, 8.786], [-6.33, -3.835, 8.942], [-1.294, -1.217, 8.943], [-2.318, -2.522, 10.345], [-4.841, -0.822, 10.362], [-4.841, -4.224, 10.36], [-5.504, -2.527, 10.984], [-3.044, -0.815, 11.003], [-3.042, -4.236, 11.004], [-2.258, -2.53, 12.253], [-4.772, -0.844, 12.266], [-4.771, -4.214, 12.265], [-5.52, -2.53, 12.854], [-3.004, -0.853, 12.878], [-3.004, -4.207, 12.879], [-1.234, -0.856, 13.52], [-6.269, -4.21, 13.52], [-3.757, -2.533, 13.519], [-2.952, -0.86, 14.793], [-2.952, -4.217, 14.794], [-5.472, -2.538, 14.778], [-3.702, -2.538, 15.42], [-1.181, -0.861, 15.422], [-6.216, -4.215, 15.422], [-4.445, -0.861, 16.064], [-4.445, -4.22, 16.064], [-1.929, -2.541, 16.064], [-3.634, -2.541, 17.332], [-1.117, -0.863, 17.333], [-6.15, -4.22, 17.333], [-4.378, -4.219, 17.976], [-1.864, -2.542, 17.975], [-4.382, -0.861, 17.974], [-5.127, -2.543, 18.604], [-2.609, -0.864, 18.603], [-2.606, -4.221, 18.618]]}, "structure_relaxed_in_r2scan": {"lattice_angstrom": [[-5.035, 0.0, 0.0], [-2.518, -5.035, 0.0], [-0.401, -0.412, 32.473]], "species": ["H", "H", "H", "Ti", "Ti", "Ti", "H", "H", "H", "H", "H", "H", "Ti", "Ti", "Ti", "C", "C", "C", "C", "C", "C", "C", "C", "C", "C", "C", "C", "C", "C", "C", "C", "C", "C", "C", "C", "C", "C", "C", "C", "C", "C", "C", "C", "C", "C", "C", "C", "C", "C", "C", "C", "C", "C", "C", "C", "C", "C", "C", "C", "C", "C", "C", "C", "C", "C", "C", "C", "C", "C", "C", "C", "C", "C", "C", "C", "C", "C", "C", "C", "C", "C", "C", "C", "C", "C", "C", "C", "C", "C", "C", "C", "C", "C", "C", "C", "Ti", "Ti", "Ti", "H", "H", "H", "H", "H", "H", "Ti", "Ti", "Ti", "H", "H", "H", "H", "H", "H", "Ti", "Ti", "Ti", "H", "H", "H", "H", "H", "H", "Ti", "Ti", "Ti", "H", "H", "H"], "cartesian_positions_angstrom": [[-3.906, -3.78, -12.626], [-1.388, -2.108, -12.632], [-3.905, -0.416, -12.63], [-2.148, -0.426, -11.998], [-4.665, -2.102, -11.998], [-2.159, -3.781, -11.968], [-2.896, -2.092, -11.368], [-0.378, -0.432, -11.372], [-5.417, -3.78, -11.363], [-4.574, -2.078, -10.13], [-2.055, -0.441, -10.13], [-2.098, -3.776, -10.093], [-2.774, -2.064, -9.481], [-5.29, -0.451, -9.486], [-5.321, -3.777, -9.493], [-6.27, -2.457, -8.065], [-3.749, -0.07, -8.069], [-3.806, -2.985, -7.894], [-3.807, -4.58, -7.895], [-7.53, -5.009, -7.156], [-2.498, -2.552, -7.15], [-5.06, -2.551, -7.131], [-5.064, -4.999, -7.129], [-5.041, -1.258, -6.267], [-2.522, -1.259, -6.268], [-2.463, -3.783, -6.209], [-5.093, -3.774, -6.183], [-3.783, -1.254, -5.365], [-1.265, -1.267, -5.366], [-3.778, -3.777, -5.345], [-6.297, -3.775, -5.3], [-3.776, -2.515, -4.461], [-3.775, -5.04, -4.462], [-1.26, -2.512, -4.44], [-3.778, -0.005, -4.444], [-2.518, -5.036, -3.561], [-5.036, -5.036, -3.561], [-5.036, -2.518, -3.561], [-2.518, -2.518, -3.561], [-2.518, -3.777, -2.67], [-5.036, -3.777, -2.67], [-5.036, -1.259, -2.67], [-2.518, -1.259, -2.67], [-3.777, -1.259, -1.78], [-1.259, -1.259, -1.78], [-3.777, -3.777, -1.78], [-6.294, -3.777, -1.78], [-6.294, -5.036, -0.89], [-3.777, -5.036, -0.89], [-3.777, -2.518, -0.89], [-1.259, -2.518, -0.89], [-2.518, -2.518, 0.0], [-5.036, -2.518, 0.0], [-2.518, -5.036, 0.0], [-2.518, 0.0, 0.0], [-2.518, -1.259, 0.89], [-5.036, -1.259, 0.89], [-2.518, -3.777, 0.89], [-5.036, -3.777, 0.89], [-6.294, -3.777, 1.78], [-3.777, -3.777, 1.78], [-3.777, -1.259, 1.78], [-1.259, -1.259, 1.78], [-1.259, -2.518, 2.67], [-3.777, -2.518, 2.67], [-3.777, 0.0, 2.67], [-1.259, 0.0, 2.67], [-5.036, -5.036, 3.561], [-2.518, -5.036, 3.561], [-2.518, -2.518, 3.561], [-5.036, -2.518, 3.561], [-5.035, -3.783, 4.451], [-2.518, -1.254, 4.452], [-5.037, -1.252, 4.45], [-2.52, -3.782, 4.454], [-1.258, -1.251, 5.333], [-6.293, -3.788, 5.332], [-3.78, -1.249, 5.347], [-3.78, -3.775, 5.353], [-6.289, -2.52, 6.186], [-3.779, -2.51, 6.235], [-1.258, -0.003, 6.252], [-6.295, -5.031, 6.261], [-2.459, -2.52, 7.068], [-5.093, -2.519, 7.102], [-2.516, -0.001, 7.158], [-5.04, 0.0, 7.16], [-2.497, -1.296, 8.018], [-2.497, -3.74, 8.02], [-5.062, -3.749, 8.044], [-5.062, -1.289, 8.044], [-3.752, -3.316, 8.786], [-3.752, -1.721, 8.785], [-6.325, -3.841, 8.957], [-1.292, -1.196, 8.957], [-2.239, -2.524, 10.384], [-4.788, -0.816, 10.377], [-4.786, -4.238, 10.372], [-5.463, -2.527, 10.985], [-2.99, -0.826, 11.022], [-2.987, -4.225, 11.021], [-2.15, -2.526, 12.255], [-4.671, -0.838, 12.263], [-4.671, -4.213, 12.26], [-5.408, -2.525, 12.86], [-2.902, -0.845, 12.89], [-2.903, -4.204, 12.89], [-1.146, -0.855, 13.523], [-6.182, -4.199, 13.525], [-3.663, -2.527, 13.519], [-2.869, -0.845, 14.784], [-2.869, -4.199, 14.784], [-5.388, -2.522, 14.767], [-3.633, -2.523, 15.417], [-1.109, -0.847, 15.411], [-6.144, -4.2, 15.413], [-4.388, -0.844, 16.052], [-4.387, -4.203, 16.052], [-1.872, -2.523, 16.05], [-3.593, -2.52, 17.314], [-1.075, -0.843, 17.314], [-6.108, -4.2, 17.316], [-4.346, -4.199, 17.949], [-1.835, -2.522, 17.953], [-4.353, -0.84, 17.955], [-5.109, -2.523, 18.581], [-2.592, -0.841, 18.581], [-2.59, -4.2, 18.598]]}}], "notes_on_the_results": {"notes": ["the search could add or remove atoms at the chemical potentials given, as if from a reservoir, and the interface energy includes what that gained; had the two crystals been their only source, with pure elements left over, the same cells would give 3.87 J/m², or less if those elements reacted in turn", "the learned potential has this contact's own cell up to 6% from r²SCAN's, so its choice of cells, and the strain energy that the interface energy rests on, are less sure"]}, "run_times": ["structure search with the learned potential PET-MAD, 5 runs (128 to 258 atoms): 975 to 2,521 s each on 16 vCPUs (AMD EPYC).", "r²SCAN relaxation in our DFT code, 2 runs (128 to 212 atoms): 183 to 510 s each on 16 vCPUs (AMD EPYC).", "r²SCAN single point in our DFT code (212 atoms): 841 s on 16 vCPUs (Intel Xeon).", "r²SCAN single point in our DFT code (128 atoms): 50 s on 16 vCPUs (AMD EPYC)."]}